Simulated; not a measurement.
{"formula": "AsI3", "space_group": "R-3", "property": "relaxed structure and ground state", "method": {"name": "PBE", "program": "dft", "in_general": "The crystal is relaxed with density functional theory in a plane-wave PAW code, using PBE, a GGA functional, with spin. DFT starts from a learned potential's guess (PET-MAD or PET-OMat) where that lies near the starting structure, and from the starting structure too where the guess goes far. A few collinear magnetic orders are tried wherever a moment survives, and the relaxation keeps the starting symmetry unless such an order lowers it. All this is at 0 K, for perfectly ordered crystals, without zero-point energy, spin–orbit coupling, a Hubbard U or long-range dispersion forces.", "caveats": ["Spin–orbit coupling, which is left out, may narrow this gap. In our tests on 207 iodides, pooled over methods from PBE and r²SCAN to hybrids and G₀W₀, it took 0.2 eV off the gap in the median, and up to 0.5."]}, "values": {"volume_Å3_per_atom": 43.66, "density_g_per_cm3": 4.33, "formation_energy_eV_per_atom": -0.201, "band_gap_eV": 2.2, "least_direct_gap_eV": 2.26, "magnetic_order": "none"}, "structure": {"cell": {"a": 7.309, "c": 22.645}, "sites": [["As", "6c", 0, 0, 0.1721], ["I", "18f", 0.0203, 0.3292, 0.7589]], "relaxed_in": "PBE", "starting_structure": "a measured one from the Crystallography Open Database", "before_relaxation": {"space_group": "R-3", "cell": {"a": 7.208, "c": 21.436}, "sites": [["As", "6c", 0, 0, 0.1985], ["I", "18f", 0, 0.3182, 0.7489]]}}, "measured": ["Measured at an unlisted temperature: a = 7.208 Å and c = 21.436 Å (Trotter, Zeitschrift für Kristallographie 121, 81, 1965; COD 9008097). The relaxed volume is 8.6% larger. In the measured cell, the relaxed fractional coordinates put every atom within 0.57 Å of its measured place."], "notes_on_the_results": {"notes": ["Relaxed AsI₃: space group R-3, 8 atoms in the primitive cell, 43.66 Å³ per atom, 4.33 g/cm³", "Neighbours: As has 6 I (3 at 2.81 and 3 at 2.99 Å) [AsI₆ octahedron, angles 87 to 94°]. I has 2 As at 2.81 and 2.99 Å (93° apart).", "The strongest bonds, judged by their lengths, form layers, and the shortest contact between those is I–I at 4.81 Å.", "DFT ends in this structure from a learned potential's guess, which lay near the starting structure.", "Formation energy: −0.201 eV per atom, from grey As (space group R-3m) and solid I₂ (space group Cmce).", "Magnetism: no moments survive from a start with parallel spins.", "Band gap (PBE): 2.20 eV, indirect, from a point near k = (0.08, 0.15, 0.88) to the zone-boundary point k = (0, 0, 1.5). At their nearest, the two edges' k-points lie 0.27 Å⁻¹ apart. The least direct gap is 2.26 eV, at a point near k = (0.26, −0.14, 0.52). Spin–orbit coupling, which is left out, may narrow this gap. In our tests on 207 iodides, pooled over methods from PBE and r²SCAN to hybrids and G₀W₀, it took 0.2 eV off the gap in the median, and up to 0.5. Here k is in the reciprocal axes of the conventional cell."]}, "run_times": {"this_calculation": ["PBE single point (8 atoms, 32 k-points, spin-polarised): 5 s on 4 vCPUs (AMD EPYC).", "PBE relaxation, 2 runs (8 atoms): 6 s (100 k-points, 2 steps) and 14 s (32 k-points, 12 steps) on 4 vCPUs (AMD EPYC).", "PBE single point with band energies, 3 runs (8 atoms, 25 k-points): from 6 s (bands at 34 k-points) to 8 s (bands at 51 k-points) on 4 vCPUs (AMD EPYC), summing to 21 s.", "Together these used 3.1 vCPU-minutes."]}}